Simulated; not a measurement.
{"formula": "Sr6IrAu3", "space_group": "P2_1/c", "property": "orbital make-up of the electronic states", "method": {"name": "r²SCAN, with Löwdin's projections of the states", "program": "our DFT code", "known_error": "In our tests on 61 crystals, our DFT code and VASP agreed within 0.05 eV on a centre and 1 point on a share nine times in ten, but another choice of orbitals often changes a share by 10 to 60% of itself, and typically moves a centre by 0.1 eV, or by 0.3 for an early metal's d and 0.7 for a metal's p."}, "notes": ["Our DFT code projects the states on free atoms' orbitals, made orthogonal by Löwdin's method, and our own script averages over energy, so counts and shares are approximate.", "A shell's centre is the mean energy of the middle 80% of its filled states, over all its element's atoms, and its marks are the means around their 10% and 90% points. Its count includes its share of the bonds, so a formally empty shell has one too.", "Energies are from the Fermi level, and states are counted down to −12 eV. A shell may have gaps between its marks, so its centre is a mean and needn't be a level. Weight in a distant band can pull a mark far out, and the centre too.", "Densities of states are of both spins, and are converged to about 5%, except beside narrow peaks and in dips. Those at the Fermi level are averaged over about 0.1 eV, so beside a steep edge they take in its tail.", "The empty d shell of Sr is projected on for the shares, and not for the counts.", "The d shell of Sr is wide enough to take in part of the neighbours' states, so its weight at the Fermi level can be too high.", "These states are calculated without spin–orbit coupling, which would split Au 5d and Ir 5d."], "caution": "Some of these results are doubtful; see the notes after them.", "values": {"filled_shells": {"Ir 5d": {"electrons_per_atom": 9.0, "centre_eV": -1.66, "lower_mark_eV": -1.8, "upper_mark_eV": -1.4}, "Au 5d": {"electrons_per_atom": 9.9, "centre_eV": -4.52, "lower_mark_eV": -4.8, "upper_mark_eV": -4.3}}, "states_at_the_fermi_level_per_eV_per_atom": 0.4, "mean_states_per_eV_per_atom_in_ranges_from_the_fermi_level": {"−1.5 to 0 eV": 0.47, "−0.3 to 0 eV": 0.55, "0 to 0.3 eV": 0.49, "0 to 1.5 eV": 0.72}, "shares_at_the_fermi_level_percent": {"Sr 4d": 55, "Ir 5d": 3, "Au 5d": 1, "the rest": 41}, "states_at_the_fermi_level_per_eV_per_atom_of_its_element": {"Sr 4d": 0.36, "Ir 5d": 0.12, "Au 5d": 0.017}}, "structure": {"cell": {"a": 7.564, "b": 8.236, "c": 13.108, "beta": 122.54}, "sites": [["Sr", "4e", 0.0883, 0.0524, 0.2428], ["Sr", "4e", 0.237, 0.6928, 0.0747], ["Sr", "4e", 0.3793, 0.1716, 0.0635], ["Ir", "2a", 0, 0, 0], ["Au", "2d", 0.5, 0, 0.5], ["Au", "4e", 0.3091, 0.1079, 0.7603]], "relaxed_in": "r²SCAN", "starting_structure": "a calculated one from the Alexandria database"}, "ground_state": {"method": "r²SCAN", "program": "our DFT code", "energy_above_hull_meV_per_atom": 68, "magnetic_order": "none"}, "notes_on_the_results": {"notes": ["Within 1.5 eV of the Fermi level the density of states, per eV and atom and averaged over about 0.1 eV, is highest (1.84) at the lower end of that range. Within 1.5 eV of the Fermi level it is lowest (0.077) at −1.30 eV.", "The rest of the states lies in shells that aren't named, such as most elements' outer s, or in no orbital, as between the atoms. At the Fermi level it is so large that the named shells are a poor description. Most metals' empty p shells aren't projected on, so their neighbours' counts and shares take in part of that weight."]}, "run_times": {"this_property": ["Our DFT code, r²SCAN single point with density of states, 2 runs (20 atoms, 100 k-points, 432-point k-mesh for the density of states): 2.8 to 4.0 min each on 16 vCPUs (Intel Xeon).", "Of these, the runs added for the analysis of the shells (methods run: r²SCAN) used 44 vCPU-minutes.", "Of these, the runs added for the analysis of the Fermi level (methods run: r²SCAN) used 65 vCPU-minutes.", "A calculation may also rest on runs that weren't added for it."]}}